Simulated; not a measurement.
{"formula": "Ba2CaAl2As4", "space_group": "C2/m", "property": "point defect", "of": {"defect": "Al vacancy"}, "method": {"name": "r²SCAN+rVV10 supercell at one k-point, searched from several starting structures in PBEsol, corrected for its size, and set against HSE06's band edges", "program": "VASP 6.6.1, with our DFT code for the band edges and the permittivity, and pydefect 0.10.1 for the correction"}, "notes": ["Charges from +3 to −3 were calculated, in a supercell of 54 atoms whose images lie 11.0 Å apart. There, at one mean-value k-point, away from Γ, VASP relaxed 34 defect structures with PBEsol, and then, with r²SCAN+rVV10, the best at each charge that the defect held. A relaxation stops, often at its first step in the second functional, once it is predicted to gain under 4 meV more in the first or 8 meV in the second, and that gain is counted. One that runs out of steps may have up to 50 meV left. The size correction (after Kumagai and Oba) uses a static permittivity of 15.1 to 17.9 by axis."], "caution": "Some of these results are doubtful; see the notes after them.", "values": {"host_band_gap_eV": 0.84, "stable_charges": [0, -1, -2], "further_charges_may_be_stable": true, "transition_levels": [{"charges": "0/-1", "above_valence_band_eV": 0.04, "below_conduction_band_eV": 0.8, "kind": "shallow acceptor"}, {"charges": "-1/-2", "above_valence_band_eV": 0.82, "below_conduction_band_eV": 0.01}], "formation_energy_with_fermi_level_at_valence_band_top_eV": {"+3": 1.73, "0": 1.35, "-1": 1.39, "-2": 2.21, "-3": 3.14}, "formation_energy_with_fermi_level_in_mid_gap_eV": 0.97, "growth_for_these_energies": {"favours_the_defect": "most", "chemical_potentials_from_elements_at_0_K_eV": {"Al": -1.1}, "in_equilibrium_with": ["solid Ba₃Al₂As₄ from the Materials Project", "solid Ba₃As₄ (structure by analogy)"]}, "opposite_growth": {"chemical_potentials_from_elements_at_0_K_eV": {"Al": 0.0}, "in_equilibrium_with": ["elemental Al"], "adds_to_formation_energy_eV": 1.1}, "unpaired_electrons": {"-1": 0, "-2": 1}}, "structure": {"cell": {"a": 15.914, "b": 4.129, "c": 7.767, "beta": 109.65}, "sites": [["Ba", "4i", 0.1235, 0, 0.5445], ["Ca", "2a", 0, 0, 0], ["Al", "4i", 0.3296, 0, 0.0231], ["As", "4i", 0.2106, 0, 0.181], ["As", "4i", 0.475, 0, 0.2502]], "relaxed_in": "r²SCAN+rVV10", "starting_structure": "a calculated one from the Alexandria database"}, "ground_state": {"method": "r²SCAN+rVV10", "program": "our DFT code", "energy_above_hull_meV_per_atom": 5, "magnetic_order": "none"}, "notes_on_the_results": {"notes": ["Aligned by the mean electrostatic potential, HSE06's valence-band top lies 0.21 eV below r²SCAN+rVV10's, and its conduction-band bottom 0.09 eV above r²SCAN+rVV10's, whose gap is 0.53 eV with the supercell's settings. Unless it is said below, a deep level stays put while those edges move, so its depth changes by that edge's shift.", "The level (0/−1) is shallow: no deeper state of its hole was found by a search that began in PBEsol, and a hydrogen-like model with a calculated band mass of 0.73 free-electron masses binds it by roughly 0.035 eV. No positive state was found to be stable in the gap (though the crossing (+3/−1) lies only 0.09 eV inside the valence band).", "At a charge of −2, with one unpaired electron and 65% of the atoms' spin on two As, its 4 nearest As (at first 2.39 to 2.58 Å away) move by up to 0.3 Å outwards. At a charge of −1, its 4 nearest As (at first 2.39 to 2.58 Å away) move by up to 0.7 Å outwards and 0.1 Å inwards, and two As have formed a bond of 2.60 Å.", "At a charge of +3 it or the atoms near it can rearrange, but the best such structure that was found misses being stable by 0.38 eV where it comes nearest: one As atom nearby moves 2.2 Å, into the empty site, and then has 3 As at 2.52 to 2.56 Å.", "These energies put the crystal 5 meV per atom above its competing phases of other formulas, which is within the functional's error, so it is taken as level with them, which narrows the chemical potentials' range or fixes them.", "At a charge of −1 or above, the vacancy's holes can bond the anions around it in many ways. So further starting structures brought those anions together, or moved one towards the empty site. The most promising new structures, if any, were also relaxed in r²SCAN+rVV10, and count where it finds them clearly lower. A still lower one isn't ruled out. That near the conduction-band bottom, and at so high a charge, (−1/−2) may not lie in the gap at all, given the error of the correction for the cell's size.", "The closed shell at a charge of −3 didn't come out stable, but may be, since in r²SCAN the size correction and the valence-band top's move to HSE06's come to over two thirds of its level's height.", "With the Fermi level at the valence-band top, the formation energy is 1.79 eV at a charge of +2 and 2.11 eV at +1. By these runs those charges are never stable, and in a larger cell the defect may not keep them.", "At a charge of −3, where it isn't stable, the last carriers may be the band's own, which only so small a cell holds near the defect. The level (−1/−2) lies inside r²SCAN's own conduction band, and would leave the gap if it moved with that edge to HSE06's. Only the nearest neighbours are listed, so longer bonds may be left out.", "The remaining notes are on the crystal's structure and ground state.", "At its size, the gap in r²SCAN+rVV10 is typically 20 to 40% too narrow, by our tests, and can be under half the real one."], "on_the_method": {"known_error": "This sort of defect wasn't checked systematically, but donors' levels deeper than 0.1 eV were 0.4 eV from measured ones on average, and anion vacancies' 0.6 eV; formation energies were 0.5 eV off for Schottky and Frenkel pairs, nearly all in halides, and a like calculation of neutral oxygen vacancies was 0.8 eV off."}}, "run_times": {"this_property": ["Our DFT code, r²SCAN single point, 2 runs (9 atoms): 9 s (48 k-points) and 16 s (160 k-points) on 4 vCPUs (AMD EPYC).", "Our DFT code, r²SCAN single point with band energies (9 atoms, 96 k-points, bands at 178 k-points): 15 s on 16 vCPUs (AMD EPYC).", "Our DFT code, r²SCAN single point with band energies, 2 runs (9 atoms, 96 k-points): 19 s (bands at 32 k-points) and 19 s (bands at 26 k-points) on 4 vCPUs (AMD EPYC).", "Our DFT code, HSE06 single point with band energies (9 atoms, 80 k-points, bands at 2 k-points): 2.4 min on 16 vCPUs (AMD EPYC).", "Our DFT code, r²SCAN single point with band energies (9 atoms, 80 k-points, bands at 4 k-points): 10 s on 4 vCPUs (AMD EPYC).", "Our DFT code, r²SCAN DFPT Γ-point phonons, permittivity and Born charges with their ground state (9 atoms, 160 k-points, further k-points of its own for the field's response): 95 s on 16 vCPUs (AMD EPYC).", "pydefect, finite-size charge corrections, 38 runs: 2 to 3 s each on 4 vCPUs, summing to 77 s.", "Its runs, timed or not, include those on the perfect crystal, and any on an element, but not those behind its hull of competing phases."]}}